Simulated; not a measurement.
{"property": "migration barrier, by several methods", "host": "Al2O3", "host_structure": "corundum", "defect": "interstitial As", "charge": -1, "unpaired_electrons": 0, "definition": "The highest point of the lowest path that was found on which the guest can travel without end in at least one direction, counted from the defect's lowest form (a form is a relaxed local minimum), at a fixed charge and spin. As for diffusion in equilibrium, the path needn't pass through that form, though a guest that starts there has to get out of it first. The guest may take a host atom's site while that atom stays beside it (within 3.3 Å for the lowest form, unless the path has a lower one, and about 4.7 Å on the way, or 0.3 Å more in the larger cell). It leaves out the energy to form the defect, and any trapping at others. That path is r²SCAN's, for travel in all three dimensions. A rough first look in r²SCAN tried the charges +5, +3, +1 and −1. This one was taken as the lowest of those over part of the gap. It needn't be the stable one at a given Fermi level.", "in_every_method": "The structures are r²SCAN's, in fixed supercells on the host's r²SCAN lattice, and the other methods' values are at those. A method shares the doubts of those that it builds on. There is no zero-point, thermal or spin–orbit term, and the two functionals have no added dispersion term. The values are for supercells with no spin polarisation, and a state with opposite moments on two parts of the defect can be lower. A charged cell has a uniform background, and no correction, which would nearly cancel in a barrier.", "check_against_measurements": "The only measured barriers of interstitials in oxides were of H, Li and He in TiO₂, SnO₂ and In₂O₃. The methods agreed far better with each other than with those. The search can miss a lower form or path, which no later method would mend, and a measured barrier can include trapping or be along a harder direction.", "methods": [{"method": "r²SCAN", "program": "dft", "how": "Plane-wave PAW DFT, on the host's r²SCAN lattice, with the supercell fixed and all atoms free. Forms were relaxed from many starts and joined by climbing-image elastic bands, in r²SCAN at 420 eV, in 80 sites with one mean-value k-point. The search then went on from its low forms and hops in 270 sites with the Γ point. In all it took 127 relaxations and 89 bands in r²SCAN. r²SCAN's barrier is from single points on the deciding structures, at 520 eV with one mean-value k-point. Those runs were made earlier, and aren't among the times below.", "known_error": "It missed 5 measured barriers in oxides by 0.42 eV on average (at worst 1.16 too low).", "barrier_eV": 1.33}, {"method": "HSE06", "program": "dft", "how": "r²SCAN's value, plus the change from r²SCAN to HSE06 in self-consistent single points, in 80 sites at 520 eV with one mean-value k-point.", "known_error": "It missed 5 measured barriers in oxides by 0.44 eV on average (at worst 1.17 too low).", "barrier_eV": 1.23}, {"method": "RPA+ on r²SCAN's orbitals", "program": "dft", "how": "r²SCAN's value, plus the change from r²SCAN to exact exchange with random-phase correlation and a local short-range correction, evaluated once on r²SCAN's orbitals. That is for the whole cell of 80 sites at 500 eV, without the cores' correlation, at the one k-point (½, ½, 0).", "known_error": "It missed 5 measured barriers in oxides by 0.47 eV on average (at worst 1.16 too low). Another k-point moved its change by up to 0.24 eV in a test with a small gap, and by 0.03 or less in four others.", "barrier_eV": 1.41, "each_run_with_its_scf": ["5.0 minutes on 32 vCPUs, with 14 GiB", "5.0 minutes on 32 vCPUs, with 14 GiB"]}, {"method": "RPA+ on HSE06's orbitals", "program": "dft", "how": "HSE06's value, plus the change from HSE06 to exact exchange with random-phase correlation and a local short-range correction, evaluated once on HSE06's orbitals. That is for the whole cell of 80 sites at 500 eV, without the cores' correlation, at the one k-point (½, ½, 0).", "known_error": "It missed 5 measured barriers in oxides by 0.47 eV on average (at worst 1.16 too low). Other k-points moved its change by up to 0.05 eV in five hops in Si and Ge.", "barrier_eV": 1.38, "each_run_with_its_scf": ["7.2 minutes on 32 vCPUs, with 20 GiB", "6.4 minutes on 32 vCPUs, with 20 GiB"]}, {"method": "CCSD(T) embedded in RPA+", "program": "dft", "how": "The value in RPA+ on HSE06's orbitals, plus the change when coupled cluster with singles, doubles and perturbative triples replaces it for 56 electrons on and around 1 As, 5 O and 5 Al, in the same cell and at the same k-point. It keeps about 8 to 11 virtual natural orbitals for each occupied one, with an MP2 correction for more. The rest of the crystal stays in RPA+.", "known_error": "It missed 5 measured barriers in oxides by 0.46 eV on average (at worst 1.13 too low). A larger region or more virtual orbitals moved it by up to 0.03 eV in five simple closed-shell hops.", "barrier_eV": 1.39, "each_run_with_its_scf_and_rpa": ["23.1 minutes on 32 vCPUs, with 33 GiB", "19.1 minutes on 32 vCPUs, with 32 GiB"]}], "warnings_in_those_runs": {"correlation_precision": "With these settings, the correlated method runs partly below double precision."}, "structures": {"about": "r²SCAN's places in the smaller cell, in Å, of the atoms near the change, at the minimum and then at the saddle, where like atoms are paired by nearness. The saddle needn't lie beside the minimum, so the arrows needn't show a single hop, and an atom's periodic image may be nearer to the guest than the place that is shown. A star marks CCSD(T)'s region.", "unit_cell_ang": [[4.759, 0.0, 0.0], [-2.379, 4.121, 0.0], [0.0, 0.0, 12.995]], "supercell_ang": [[4.759, 8.242, 0.0], [-4.759, 8.242, 0.0], [0.0, -5.495, 8.663]], "atoms": ["As* 0.00 0.00 0.00 → 0.70 0.71 -0.17", "O* -1.52 0.19 -0.92 → -0.91 -0.15 -0.57", "Al* 0.85 1.50 -1.49 → 0.69 1.48 -2.20", "Al* -2.10 0.09 0.77 → -1.90 0.06 0.79", "O* 1.66 2.91 -2.24 → 1.64 2.93 -2.28", "O* -0.80 1.76 -2.35 → -1.05 1.64 -2.34", "O* 1.48 -0.03 -2.35 → 1.46 -0.08 -2.53", "Al* -1.61 0.11 -2.76 → -1.72 0.04 -2.96", "O* 2.23 1.52 -0.06 → 2.54 1.57 0.17", "Al* 0.81 -1.69 -1.02 → 0.66 -1.38 -0.92", "Al* 0.59 1.64 1.41 → 0.63 1.57 1.80", "O -0.06 2.83 0.01 → -0.25 3.02 0.11", "O -2.80 1.68 0.13 → -2.70 1.53 0.00", "O -0.68 -1.51 -2.33 → -0.77 -1.46 -2.42", "O -2.60 -1.57 0.10 → -2.61 -1.53 0.05", "O -3.43 0.00 -2.21 → -3.36 -0.01 -2.17", "Al -1.67 2.82 -0.86 → -1.69 2.85 -0.83", "O 1.58 0.13 2.11 → 1.67 0.13 2.30", "O -0.28 -2.82 -0.07 → -0.28 -2.68 -0.05", "Al 3.03 0.11 0.79 → 3.09 0.04 0.83", "Al 3.08 2.87 -0.87 → 3.07 2.85 -0.86", "O -0.25 0.11 -4.34 → -0.24 0.16 -4.37", "O -0.01 3.01 -4.39 → -0.04 2.96 -4.37", "O 2.33 1.40 -4.38 → 2.31 1.41 -4.39", "Al -1.72 -2.70 -1.35 → -1.72 -2.65 -1.36", "O -1.06 -1.23 2.26 → -0.97 -1.15 2.12", "O 2.40 -1.44 -0.08 → 2.44 -1.49 -0.04", "O -1.03 1.43 2.24 → -1.07 1.38 2.21", "Al -4.10 1.49 -1.32 → -4.09 1.49 -1.33", "Al 0.70 4.25 -3.08 → 0.67 4.28 -3.07", "Al 3.11 0.09 -3.06 → 3.13 0.07 -3.10", "Al -4.11 -1.29 -0.89 → -4.13 -1.28 -0.85", "O 3.80 1.59 -2.21 → 3.79 1.57 -2.23", "Al 0.66 1.50 -5.18 → 0.67 1.50 -5.28", "Al 3.07 2.86 -3.53 → 3.09 2.88 -3.54", "Al -1.66 2.86 -3.55 → -1.75 2.87 -3.54", "O -0.93 4.13 -2.22 → -0.97 4.13 -2.25", "Al 0.69 -1.27 -3.60 → 0.69 -1.31 -3.62", "Al -1.72 -2.68 1.34 → -1.72 -2.65 1.28", "Al 0.65 -1.25 2.95 → 0.70 -1.27 2.97"]}, "run_times": ["r²SCAN single point, in the DFT code, 2 runs (81 atoms): 6 to 7 s each on 16 vCPUs (AMD EPYC).", "HSE06 single point, in the DFT code, 2 runs (81 atoms): 17 to 19 s each on 16 vCPUs (AMD EPYC).", "RPA+ single point on r²SCAN's orbitals, in the DFT code, 2 runs (81 atoms): 302 to 304 s each on 32 vCPUs (AMD EPYC).", "RPA+ single point on HSE06's orbitals, in the DFT code, 2 runs (81 atoms): 384 to 433 s each on 32 vCPUs (AMD EPYC).", "CCSD(T) within RPA+ single point on HSE06's orbitals, in the DFT code, 2 runs (81 atoms): 1,149 to 1,391 s each on 32 vCPUs (AMD EPYC)."]}